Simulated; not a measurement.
{"formula": "TiCo2Zn", "space_group": "Fm-3m", "property": "relaxed structure and formation energy", "method": {"name": "r²SCAN", "program": "dft", "known_error": "On magnetic metals in our tests, it missed measured formation enthalpies by 0.08 eV per atom and volumes by 2% on average. Its competing phases and elements may have used any of our builds. Put on one zero, their energies agreed within 0.13 meV per atom in nine of ten, but about one magnetic run in fifty ended in another state."}, "notes": ["A learned potential took the relaxation's first steps, and DFT finished it. No distortion of lower symmetry was looked for, except any that an order of spins or orbitals brings, so the crystal may be unstable against one.", "The hull is built from a list of measured and predicted phases of these elements, in the same method. Most of those were relaxed by a learned potential and then loosely by DFT, which in a few left the potential's cell as it was.", "In our tests the cohesive energies of 22 transition metals missed by 0.4 eV per atom on average, and a compound carries its elements' errors in proportion.", "The states at the Fermi level are averaged over about 0.1 eV.", "The formation energy is relative to ω-Ti (lower in r²SCAN than its usual form), ferromagnetic fcc Co (lower in r²SCAN than its usual form) and hcp Zn.", "Our list of phases has no other structure of this formula, so none was compared.", "The relaxed crystal is itself among the listed phases, one from the Materials Project.", "r²SCAN puts the magnetic metals Cr, Fe and Co too low in energy beside many of their compounds, so one that has been made can seem unstable, most of all where that element is among its competing phases. In our tests, the formation energies of CoSb, Co₂P, Zr₂Co, HfCo₂, FeGe, FeSi and Cr₃Si lay about 0.1 to 0.2 eV per atom above measured ones, but those of Pt's alloys with Cr or Fe (CrPt₃, FePt, FePt₃ and Fe₃Pt) lay about as far below.", "r²SCAN can give a metal moments that are too large, or that the real one lacks, and can choose the wrong order."], "caution": "Some of these results are doubtful; see the notes after them.", "structure": {"cell": {"a": 5.803}, "sites": [["Ti", "4a", 0, 0, 0], ["Co", "8c", 0.25, 0.25, 0.25], ["Zn", "4b", 0.5, 0.5, 0.5]], "relaxed_in": "r²SCAN", "before_relaxation": {"source": "a calculated one from the Open Quantum Materials Database", "space_group": "Fm-3m", "cell": {"a": 5.789}, "sites": [["Ti", "4a", 0, 0, 0], ["Co", "8c", 0.25, 0.25, 0.25], ["Zn", "4b", 0.5, 0.5, 0.5]]}}, "values": {"formation_energy_eV_per_atom": -0.288, "energy_above_hull_meV_per_atom": 0, "cohesive_energy_eV_per_atom": 4.19, "band_gap_eV": 0.0, "states_at_fermi_level_per_eV_per_atom": 0.44, "unenhanced_sommerfeld_coefficient_mJ_per_K2_per_mol_of_atoms": 1.05, "density_g_per_cm3": 7.86, "volume_Å3_per_atom": 12.21, "magnetic_order": "antiferromagnetic", "kind_of_order_is_decided_in_this_method": true, "net_moment_μB_per_formula_unit": 0.0, "dimensions_of_bonding": 3, "is_polar": false, "nearest_neighbours_Å": {"Co–Zn": 2.51, "Ti–Co": 2.51}, "neighbours": {"Ti": "8 Co at 2.51 Å and 6 Zn at 2.90 Å", "Co": "4 Ti at 2.51 Å, 4 Zn at 2.51 Å and 6 Co at 2.90 Å", "Zn": "8 Co at 2.51 Å and 6 Ti at 2.90 Å"}, "lowest_mixture_of_other_formulas": [{"formula": "Ti3Co4Zn", "space_group": "R-3m", "share_of_atoms": 0.667, "formation_energy_eV_per_atom": -0.363, "structure_is_from": "Alexandria"}, {"formula": "Co2Zn3", "space_group": "P4_132", "share_of_atoms": 0.278, "formation_energy_eV_per_atom": -0.069, "structure_is_from": "our own calculations"}, {"formula": "Co", "share_of_atoms": 0.056}], "energy_above_that_mixture_meV_per_atom": -27}, "notes_on_the_results": {"notes": ["In its magnetic order, a distortion strains the crystal by up to 1.9%, which is averaged out in the structure that is given."]}, "run_times": {"relaxation_and_ground_state": ["The learned potential PET-OMat, first guess at the structure, which DFT may not use (4 atoms): 10 s on 4 vCPUs (AMD EPYC).", "r²SCAN single point, 11 runs: from 5 s (4 atoms, 6×6×6 k-mesh, spin-polarised) to 36 s (8 atoms, 864 k-points, spin-polarised) on 4 vCPUs (AMD EPYC), summing to 2.6 min.", "r²SCAN relaxation, 5 runs (4 atoms): from 9 s to 14 s (both of those: 9×9×9 k-mesh, spin-polarised, 5 steps) on 4 vCPUs (AMD EPYC), summing to 59 s.", "r²SCAN relaxation (8 atoms, 392 k-points, spin-polarised, 6 steps): 18 s on 16 vCPUs (AMD EPYC).", "r²SCAN single point with band energies (8 atoms, 864 k-points, bands at 207 k-points, spin-polarised): 19 s on 16 vCPUs (AMD EPYC).", "Together these used 25 vCPU-minutes."]}}